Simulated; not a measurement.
{"series": "Ions by the loss of OH from M(NMe2)(OH)3, in the gas", "what_changes": "the central atom, M", "about": "These values are gathered from the members' own records, and the series may have further members that aren't given here. A pair of members is compared in the methods that have both. The methods disagree on it if two put it in opposite orders, each by more than any stated margin, and it's otherwise too close to tell if one is within that margin. Signs are counted likewise. A percentage is null where the mean size is within the margin. Agreement between methods doesn't show that they're right.", "quantities": [{"quantity": "the threshold at 0 K of dissociative attachment, with the electron on what is lost, in eV", "methods_and_checks": ["A threshold is the least energy that an electron has to bring for the parts at rest, with no barrier or resonance calculated, and a negative one means that the step gives out energy. Single points in PySCF, in a triple-zeta basis with diffuse functions (quadruple zeta for CCSD(T)), on ωB97X-D3(BJ) structures, with a shared spin–orbit shift and, unless the value is vertical, zero-point energy. A member may never have been made. Each ion has the lowest form that any start reached. Other isomers weren't searched for, and may lie lower. Thresholds of attachment aren't checked against measurements."], "members": [{"member": "e⁻ + Ti(NMe2)(OH)3 → Ti(NMe2)(OH)2 + OH⁻", "ωB97M-V": 2.73, "PBE0-D3(BJ)": 2.88, "r²SCAN-D4": 3.08, "B2GP-PLYP-D3(BJ)": 2.92, "CCSD(T)": 2.92}, {"member": "e⁻ + Zr(NMe2)(OH)3 → Zr(NMe2)(OH)2 + OH⁻", "ωB97M-V": 3.64, "PBE0-D3(BJ)": 3.6, "r²SCAN-D4": 3.56, "B2GP-PLYP-D3(BJ)": 3.62, "CCSD(T)": 3.58}, {"member": "e⁻ + Hf(NMe2)(OH)3 → Hf(NMe2)(OH)2 + OH⁻", "ωB97M-V": 3.95, "PBE0-D3(BJ)": 3.87, "r²SCAN-D4": 3.85, "B2GP-PLYP-D3(BJ)": 3.91, "CCSD(T)": 3.85}], "agreement": {"margin": 0.05, "all methods": {"on_each_member's_sign": {"agree": 3, "disagree": 0}, "on_each_pair's_order": {"agree": 3, "disagree": 0}}, "PBE0-D3(BJ) against ωB97M-V": {"on_each_member's_sign": {"agree": 3, "disagree": 0}, "on_each_pair's_order": {"agree": 3, "disagree": 0}, "mean_difference": 0.01, "mean_absolute_difference_as_percent_of_the_mean_size": 2.6, "mean_absolute_difference_in_changes_between_members_as_percent_of_their_mean_size": 18.9}, "r²SCAN-D4 against ωB97M-V": {"on_each_member's_sign": {"agree": 3, "disagree": 0}, "on_each_pair's_order": {"agree": 3, "disagree": 0}, "mean_difference": 0.0567, "mean_absolute_difference_as_percent_of_the_mean_size": 5.1, "mean_absolute_difference_in_changes_between_members_as_percent_of_their_mean_size": 36.9}, "B2GP-PLYP-D3(BJ) against ωB97M-V": {"on_each_member's_sign": {"agree": 3, "disagree": 0}, "on_each_pair's_order": {"agree": 3, "disagree": 0}, "mean_difference": 0.0433, "mean_absolute_difference_as_percent_of_the_mean_size": 2.4, "mean_absolute_difference_in_changes_between_members_as_percent_of_their_mean_size": 18.9}, "CCSD(T) against ωB97M-V": {"on_each_member's_sign": {"agree": 3, "disagree": 0}, "on_each_pair's_order": {"agree": 3, "disagree": 0}, "mean_difference": 0.01, "mean_absolute_difference_as_percent_of_the_mean_size": 3.4, "mean_absolute_difference_in_changes_between_members_as_percent_of_their_mean_size": 23.8}}}, {"quantity": "the threshold at 0 K of dissociative ionisation, in eV", "methods_and_checks": ["A threshold is the least energy that an electron has to bring for the parts at rest, with no barrier or resonance calculated, and a negative one means that the step gives out energy. Single points in PySCF, in a triple-zeta basis with diffuse functions (quadruple zeta for CCSD(T)), on ωB97X-D3(BJ) structures, with a shared spin–orbit shift and, unless the value is vertical, zero-point energy. A member may never have been made. Each ion has the lowest form that any start reached. Other isomers weren't searched for, and may lie lower. The check that follows covers only the members that are marked as within it. On 16 measured thresholds of dissociative ionisation (of halomethanes, three hydrides and three carbonyls), ωB97M-V is off by a mean of 0.25 eV (2.1%), which passes the limit of 3% that was set beforehand, as do its trends."], "members": [{"member": "e⁻ + Ti(NMe2)(OH)3 → Ti(NMe2)(OH)2⁺ + OH + 2 e⁻", "ωB97M-V": 11.09, "PBE0-D3(BJ)": 10.98, "r²SCAN-D4": 11.05, "B2GP-PLYP-D3(BJ)": 11.01, "CCSD(T)": 11.16}, {"member": "e⁻ + Zr(NMe2)(OH)3 → Zr(NMe2)(OH)2⁺ + OH + 2 e⁻", "ωB97M-V": 11.2, "PBE0-D3(BJ)": 11.03, "r²SCAN-D4": 11.06, "B2GP-PLYP-D3(BJ)": 11.19, "CCSD(T)": 11.26}, {"member": "e⁻ + Hf(NMe2)(OH)3 → Hf(NMe2)(OH)2⁺ + OH + 2 e⁻", "ωB97M-V": 11.59, "PBE0-D3(BJ)": 11.42, "r²SCAN-D4": 11.48, "B2GP-PLYP-D3(BJ)": 11.58, "CCSD(T)": 11.61}], "agreement": {"margin": 0.05, "all methods": {"on_each_member's_sign": {"agree": 3, "disagree": 0}, "on_each_pair's_order": {"agree": 2, "disagree": 0, "too_close_to_tell": 1}}, "PBE0-D3(BJ) against ωB97M-V": {"on_each_member's_sign": {"agree": 3, "disagree": 0}, "on_each_pair's_order": {"agree": 2, "disagree": 0, "too_close_to_tell": 1}, "mean_difference": -0.15, "mean_absolute_difference_as_percent_of_the_mean_size": 1.3, "mean_absolute_difference_in_changes_between_members_as_percent_of_their_mean_size": 12.0}, "r²SCAN-D4 against ωB97M-V": {"on_each_member's_sign": {"agree": 3, "disagree": 0}, "on_each_pair's_order": {"agree": 2, "disagree": 0, "too_close_to_tell": 1}, "mean_difference": -0.0967, "mean_absolute_difference_as_percent_of_the_mean_size": 0.9, "mean_absolute_difference_in_changes_between_members_as_percent_of_their_mean_size": 20.0}, "B2GP-PLYP-D3(BJ) against ωB97M-V": {"on_each_member's_sign": {"agree": 3, "disagree": 0}, "on_each_pair's_order": {"agree": 3, "disagree": 0}, "mean_difference": -0.0333, "mean_absolute_difference_as_percent_of_the_mean_size": 0.3, "mean_absolute_difference_in_changes_between_members_as_percent_of_their_mean_size": 14.0}, "CCSD(T) against ωB97M-V": {"on_each_member's_sign": {"agree": 3, "disagree": 0}, "on_each_pair's_order": {"agree": 3, "disagree": 0}, "mean_difference": 0.05, "mean_absolute_difference_as_percent_of_the_mean_size": 0.4, "mean_absolute_difference_in_changes_between_members_as_percent_of_their_mean_size": 10.0}}}, {"quantity": "the threshold at 0 K of dissociative attachment, with the electron on what remains, in eV", "methods_and_checks": ["A threshold is the least energy that an electron has to bring for the parts at rest, with no barrier or resonance calculated, and a negative one means that the step gives out energy. Single points in PySCF, in a triple-zeta basis with diffuse functions (quadruple zeta for CCSD(T)), on ωB97X-D3(BJ) structures, with a shared spin–orbit shift and, unless the value is vertical, zero-point energy. A member may never have been made. Each ion has the lowest form that any start reached. Other isomers weren't searched for, and may lie lower. Thresholds of attachment aren't checked against measurements."], "members": [{"member": "e⁻ + Ti(NMe2)(OH)3 → Ti(NMe2)(OH)2⁻ + OH", "note": "The methods disagree on the spin of Ti(NMe2)(OH)2⁻: the triplet is lower in PBE0-D3(BJ), by up to 0.04 eV. The relaxed Ti(NMe2)(OH)2⁻ is taken as the singlet in every method.", "ωB97M-V": 4.39, "PBE0-D3(BJ)": 4.5, "r²SCAN-D4": 4.67, "B2GP-PLYP-D3(BJ)": 4.59, "CCSD(T)": 4.5}, {"member": "e⁻ + Zr(NMe2)(OH)3 → Zr(NMe2)(OH)2⁻ + OH", "ωB97M-V": 5.18, "PBE0-D3(BJ)": 5.03, "r²SCAN-D4": 5.05, "B2GP-PLYP-D3(BJ)": 5.08, "CCSD(T)": 4.99}, {"member": "e⁻ + Hf(NMe2)(OH)3 → Hf(NMe2)(OH)2⁻ + OH", "ωB97M-V": 5.32, "PBE0-D3(BJ)": 5.13, "r²SCAN-D4": 5.21, "B2GP-PLYP-D3(BJ)": 5.27, "CCSD(T)": 5.16}], "agreement": {"margin": 0.05, "all methods": {"on_each_member's_sign": {"agree": 3, "disagree": 0}, "on_each_pair's_order": {"agree": 3, "disagree": 0}}, "PBE0-D3(BJ) against ωB97M-V": {"on_each_member's_sign": {"agree": 3, "disagree": 0}, "on_each_pair's_order": {"agree": 3, "disagree": 0}, "mean_difference": -0.0767, "mean_absolute_difference_as_percent_of_the_mean_size": 3.0, "mean_absolute_difference_in_changes_between_members_as_percent_of_their_mean_size": 32.3}, "r²SCAN-D4 against ωB97M-V": {"on_each_member's_sign": {"agree": 3, "disagree": 0}, "on_each_pair's_order": {"agree": 3, "disagree": 0}, "mean_difference": 0.0133, "mean_absolute_difference_as_percent_of_the_mean_size": 3.5, "mean_absolute_difference_in_changes_between_members_as_percent_of_their_mean_size": 44.1}, "B2GP-PLYP-D3(BJ) against ωB97M-V": {"on_each_member's_sign": {"agree": 3, "disagree": 0}, "on_each_pair's_order": {"agree": 3, "disagree": 0}, "mean_difference": 0.0167, "mean_absolute_difference_as_percent_of_the_mean_size": 2.4, "mean_absolute_difference_in_changes_between_members_as_percent_of_their_mean_size": 32.3}, "CCSD(T) against ωB97M-V": {"on_each_member's_sign": {"agree": 3, "disagree": 0}, "on_each_pair's_order": {"agree": 3, "disagree": 0}, "mean_difference": -0.08, "mean_absolute_difference_as_percent_of_the_mean_size": 3.1, "mean_absolute_difference_in_changes_between_members_as_percent_of_their_mean_size": 32.3}}}]}